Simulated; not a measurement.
{"formula": "Cs2In6Ge3Te14", "space_group": "P-3m1", "property": "spin–orbit splittings at the band edges", "method": {"name": "r²SCAN with spin–orbit coupling", "program": "dft", "known_error": "In our tests on 11 semiconductors with no atom heavier than tellurium, r²SCAN's split-off energies were typically 5% under the measured ones (in Carrier and Wei, arXiv:cond-mat/0403409), while its gaps are usually too narrow, and its spin splittings have had only one test against measurement (Sakano et al., arXiv:1205.3005)."}, "notes": ["The bands, and so the gap, were made self-consistent with spin–orbit coupling, with no atom moved.", "The crystal has an inversion, which with time reversal keeps every level twofold, so no band's spins are split.", "Coordinates of k are in the reciprocal axes of the conventional cell.", "The remaining notes are on the crystal's structure and ground state.", "Without spin–orbit coupling, a narrow gap in r²SCAN+rVV10 of a compound of Sb, Te, Hg or Tl can be too wide as well as too narrow."], "structure": {"cell": {"a": 8.583, "c": 14.754}, "sites": [["Cs", "2d", "1/3", "2/3", 0.3569], ["In", "6i", 0.1615, 0.8385, 0.806], ["Ge", "1a", 0, 0, 0], ["Ge", "2c", 0, 0, 0.4174], ["Te", "2d", "1/3", "2/3", 0.8854], ["Te", "6i", 0.1709, 0.8291, 0.6179], ["Te", "6i", 0.1747, 0.8253, 0.1123]], "relaxed_in": "r²SCAN+rVV10", "starting_structure": "a measured one from the Crystallography Open Database"}, "values": {"r²SCAN_gap_without_the_coupling_eV": 0.78, "r²SCAN_gap_with_the_coupling_eV": 0.78, "valence_top_at": "K", "conduction_bottom_at": "near k = (0, 0, 0.17)", "valence_spin_splitting_meV": 0, "valence_spin_splitting_coefficient_α_eV_Å": 0, "conduction_spin_splitting_meV": 0, "conduction_spin_splitting_coefficient_α_eV_Å": 0}, "ground_state": {"method": "r²SCAN+rVV10", "program": "dft", "energy_above_hull_meV_per_atom": 0, "magnetic_order": "none"}, "notes_on_the_results": {"notes": ["Without the coupling, neither edge is a threefold level that lies clear of the other bands, so no split-off energy is given."]}, "run_times": {"this_property": ["r²SCAN single point (25 atoms, 18 k-points): 28 s on 4 vCPUs (AMD EPYC).", "r²SCAN single point (25 atoms, 75 k-points): 16 s on 16 vCPUs (AMD EPYC).", "r²SCAN single point with band energies, 3 runs (25 atoms, 36 k-points): from 15 s (bands at 9 k-points) to 41 s (bands at 47 k-points) on 16 vCPUs (AMD EPYC), summing to 83 s.", "r²SCAN+SOC single point with band energies (25 atoms, 36 k-points, with a search for the band edges over many further k-points): 49 s on 16 vCPUs (AMD EPYC).", "Together these used 41 vCPU-minutes."]}}